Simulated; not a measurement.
{"formula": "CrV3Se6", "space_group": "P-1", "property": "magnetic moments under pressure", "method": {"name": "r²SCAN, from cells of slightly less and more volume with the shape and atoms relaxed, at 0 K", "program": "dft", "known_error": "In our tests of r²SCAN on three strongly magnetic metals, the net moment's fall with pressure was within 12% of the measured one in two of them, but three times too small in YFe₂, and in 29 crystals whose d ln m/d ln V was 1 or more, another meta-GGA found no magnetic order in half, and typically differed by a factor of two in the rest."}, "notes": ["r²SCAN can give V, Cr or Mn moments that are too large, or that the real metal lacks, and may then make it far too soft. In one test, on ten metals in which a third or more of the atoms were of those elements and had at least 1 μB, three bulk moduli were 24 to 43% below the measured ones, and the rest within 18%.", "The remaining notes are on the crystal's structure and ground state.", "Without a U, r²SCAN can turn an insulating sulfide or selenide with moments into a metal, as r²SCAN did GaV₄S₈ in our tests, though most such metals had no gap in HSE06 either.", "r²SCAN can give a metal moments that are too large, or that the real one lacks, and can choose the wrong order."], "structure": {"cell": {"a": 6.299, "b": 6.202, "c": 6.96, "alpha": 89.56, "beta": 117.48, "gamma": 118.35}, "sites": [["Cr", "1a", 0, 0, 0], ["V", "1g", 0, 0.5, 0.5], ["V", "2i", 0.3534, 0.1993, 0.5287], ["Se", "2i", 0.1517, 0.9082, 0.7419], ["Se", "2i", 0.1756, 0.7656, 0.2663], ["Se", "2i", 0.5056, 0.5973, 0.7576]], "relaxed_in": "r²SCAN", "starting_structure": "a calculated one from the Alexandria database"}, "values": {"log_moment_slope_with_log_volume": 0.52, "hydrostatic_bulk_modulus_GPa": 60.5}, "ground_state": {"method": "r²SCAN", "program": "dft", "energy_above_hull_meV_per_atom": 53, "magnetic_order": "ferromagnetic"}, "notes_on_the_results": {"notes": ["With 2% less and more volume (steps of 0.02 in ln V), and the shape and atoms relaxed, in the same magnetic order, the pressure changes by +1.27 and −1.15 GPa, which is a bulk modulus of 60.5 GPa. Each 1% of volume changes a by 0.26%, b by 0.29% and c by 0.39%, and the angles too.", "The integral of the spin density's size, which is 1.09 μB per atom, changes by −1.01% when squeezed and by +1.06% when stretched, so d ln m/d ln V is 0.52. The net moment doesn't change."]}, "run_times": {"this_property": ["r²SCAN relaxation in a fixed cell, 11 runs (10 atoms, 448 k-points, spin-polarised): from 89 s (3 steps) to 3.1 min (5 steps) on 16 vCPUs, summing to 26 min."]}}